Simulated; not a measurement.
{"film": "amorphous In–Ga–Zn oxide (In:Ga:Zn = 10:1:1)", "defect": "one H in an oxygen vacancy", "method": "Plane-wave PAW DFT in VASP 6.6.1, with the potentials In_d, Ga_d_GW, Zn, O and H, at 450 eV, in a periodic amorphous cell of about 72 metal atoms, made self-consistent at the one k-point (¼, ¼, ¼). Each run begins with a rough one in PBEsol, which in a charged cell gives a BRMIX warning, as it starts from neutral atoms. Every run is a single point at a structure that r²SCAN relaxed in our DFT code, in a cell that a learned potential had quenched. A defect's structure is a minimum from a search about one site. It needn't be the lowest there, nor its charge the stable one. The cell has one defect for about 100 O, and a uniform background cancels any charge. Its O are matched to the perfect film's by the least movement, which also names any vacant site, and a distance from the defect is from the nearest of that site and its H. r²SCAN and LAK are meta-GGAs, and HSE06 is a screened hybrid. A quadrupole coupling, as NMR sees it, is C_Q = eQV_zz/h, where V_zz is the largest principal value in size of the electric field gradient at the nucleus, with the atoms at rest and no spin. η is that tensor's asymmetry, from 0 to 1, and near 1 the sign of C_Q means little. Q is 2.85783 for ²H, −25.58 for ¹⁷O, 772 for ¹¹⁵In, 107 for ⁷¹Ga and 122 for ⁶⁷Zn, in mb (Pyykkö, Mol. Phys. 116, 1328, 2018), the last good to 8%. The cores are frozen, so their polarisation is left out. The atoms described are any H, any hydroxyl's O, the nearest metal to any H on metal and, where electrons are trapped, the nearby metal or pair of metals whose spheres gain most s electrons in r²SCAN. Beside an H, those must also match the metals that hold the electrons in our DFT code. If that leaves no O or no metal, the most changed one is added, which is that within 4 Å whose 1s level the defect moves most, up or down. In, Ga and Zn count as bonded to O within 2.65, 2.35 and 2.5 Å, and to H within 2.45, 2.2 and 2.25, and H to O within 1.3.", "film's_making": "The film is modelled by 7 cubic, periodic and stoichiometric cells of 177 atoms, with no surface and no hydrogen of their own. A learned potential cooled each from a melt, at 30 K/ps from 1,900 to 700 K, at no pressure. Most compositions were cooled more slowly, but those like this one then tend to crystallise. 1 more of this film's cells was dropped for beginning to crystallise. r²SCAN relaxed the cells to zero pressure, though a cube keeps a shear stress of about 1 GPa, and aged them: it put a vacancy (neutral, and +2) or a proton at each O, or a hydride beside each metal atom, relaxed, undid that and relaxed again, and kept any form that was over 0.04 eV lower with no O–O or metal–metal bond. A wider search can still find lower ones. A sputtered or ALD film isn't made so, and its structure may differ.", "known_errors": "Against PySCF's r²SCAN with all electrons in 11 small molecules, the gradients at In, Ga and Zn were on average 10 to 12% too small with the usual potentials, and 2 to 4% with semicore ones, which free the next s and p shells. With either they were about 4% too small at O, and 3% too large at H. In four cells of amorphous InGaZnO₄, semicore potentials raised In's by 10%, Ga's by 9% and Zn's by 4%. No value here is corrected for that. In five defects' cells with the usual potentials, a cutoff of 600 eV or four k-points moved an element's in r²SCAN by under 1% on average. No larger cell was tried, and no second code has repeated a film.", "lab_check": "Against seven measured couplings of Zn, Ga and O in crystalline oxides and hydroxides, r²SCAN's median miss was 20%, which misses our bar of 15%, LAK's 20% and HSE06's 18%. r²SCAN's were 20 to 26% too small at three Ga, 43% at the one Zn, and up to 17% too large at three O. With semicore potentials, which we tried afterwards, its median miss was 18%. We found none at In or H, or in a film.", "series": "Quadrupole couplings: single H atoms in oxygen vacancies in amorphous In–Ga–Zn oxide (In:Ga:Zn = 10:1:1)", "cell": {"name": "cell 4, site 130", "atoms_with_no_defect": "In60 Ga6 Zn6 O105", "side_Å": 13.36, "film's_density_g/cm³": 6.57}, "charge": "+1", "hydrogen_is": "H on metal", "metals_about_the_vacant_site_in_the_perfect_film": "In2Ga", "atoms_within_4_Å_of_the_defect_or_described_below,_by_their_numbers_in_this_cell,_xyz_in_Å": "the vacant site: -0.25 0.37 -0.03; H 176: 0.00 0.00 0.00; Ga 64: 0.30 -1.21 1.05; In 13: 0.53 0.49 -2.28; In 27: -1.94 2.09 1.13; O 164: 2.16 1.29 -1.13; O 130: -0.56 1.49 2.54; O 118: 0.93 -2.66 0.20; O 88: -1.21 -1.63 2.02; O 114: 1.44 -0.84 2.45; O 172: -0.97 3.30 -0.24; O 151: -3.24 0.91 0.00; In 29: 1.08 3.13 -0.72; In 21: 1.83 1.16 2.35; O 141: -2.70 -1.54 -0.83; O 127: -1.46 0.35 -3.11; O 162: 0.72 -1.48 -2.89; O 78: 0.21 2.57 -2.69; In 20: -3.23 0.27 -1.97; O 99: 1.93 2.88 1.24; In 26: -3.14 -1.41 1.16; In 54: 1.15 -3.18 -1.80; O 148: -3.20 0.11 2.65", "nuclei": [{"nucleus": "²H of atom 176", "is": "an H on metal", "neighbours_(and_how_many_O_each_metal_has)": "Ga at 1.63 Å (3 O), In at 2.39 Å (5 O); nearest O at 2.76 and 2.83 Å", "C_Q_MHz": {"r²SCAN": 0.063, "LAK": 0.066, "HSE06": 0.065}, "η": {"r²SCAN": 0.12, "LAK": 0.12, "HSE06": 0.13}}, {"nucleus": "¹⁷O of atom 164", "is": "the most changed O within 4 Å", "neighbours_(and_how_many_O_each_metal_has)": "In at 2.14 Å (5 O), In at 2.17 Å (5 O), In at 2.22 Å (5 O), In at 2.31 Å (6 O)", "from_the_defect_Å": 2.76, "in_the_perfect_film": "In at 2.16 Å (5 O), In at 2.18 Å (5 O), In at 2.20 Å (6 O), In at 2.22 Å (6 O)", "moved_from_there_Å": 0.09, "in_the_perfect_film_in_r²SCAN": {"C_Q_MHz": 2.38, "η": 0.6}, "C_Q_MHz": {"r²SCAN": 2.72, "LAK": 2.46, "HSE06": 2.92}, "η": {"r²SCAN": 0.89, "LAK": 0.9, "HSE06": 0.89}}, {"nucleus": "⁷¹Ga of atom 64", "is": "the nearest metal to an H on metal", "neighbours": "O at 1.79, 1.84 and 1.85 Å; H at 1.63 Å; nearest metal In at 3.11 Å", "from_the_defect_Å": 1.63, "in_the_perfect_film": "O at 1.81, 1.85, 1.86 and 1.87 Å; nearest metal In at 3.08 Å", "moved_from_there_Å": 0.13, "in_the_perfect_film_in_r²SCAN": {"C_Q_MHz": 8.1, "η": 0.68}, "C_Q_MHz": {"r²SCAN": 8.6, "LAK": 8.6, "HSE06": 8.9}, "η": {"r²SCAN": 0.92, "LAK": 0.95, "HSE06": 0.94}}], "other_atoms_within_4_Å": {"columns": "the atom (and its neighbours), its distance from the defect in Å, C_Q in MHz in the perfect film in r²SCAN, the same here in r²SCAN, LAK and HSE06, and η here in r²SCAN", "rows": ["In 13 (5 O and 1 H, was 6 O) 2.39 -141 243 243 260 0.91", "In 27 (4 O, was 5 O) 2.67 -162 -232 -229 -245 0.88", "O 130 (In4) 2.82 -1.39 -2.74 -2.58 -2.87 0.18", "O 118 (In2Ga) 2.83 4.51 4.22 3.73 4.54 0.51", "O 88 (In3Ga) 2.87 -2.36 -2.35 -2.27 -2.43 0.75", "O 114 (In2Ga) 2.96 4.75 4.85 4.50 5.11 0.44", "O 172 (In3) 3.02 6.56 6.50 6.06 6.81 0.34", "O 151 (In3Ga) 3.04 2.97 3.72 3.54 3.88 0.43", "In 29 (5 O) 3.14 82 -113 -112 -122 0.68", "In 21 (5 O) 3.20 -308 -284 -283 -304 0.86", "O 141 (In3) 3.21 3.81 3.73 3.42 3.93 0.75", "O 127 (In3Zn) 3.31 -1.87 1.42 1.17 1.61 0.71", "O 162 (In3Zn) 3.32 1.97 2.21 1.98 2.38 0.82", "O 78 (In4) 3.48 2.96 2.71 2.64 2.76 0.65", "In 20 (5 O) 3.56 142 -148 -148 -154 0.96", "O 99 (In3) 3.56 4.66 4.61 4.29 4.87 0.60", "In 26 (6 O) 3.59 -203 -198 -197 -211 0.72", "In 54 (5 O) 3.83 112 -88 -88 -95 0.94", "O 148 (In3) 4.00 3.34 2.88 2.68 3.10 0.89"]}, "run_times": ["r²SCAN ground state, with core levels and field gradients, in VASP, 2 runs (177 atoms): 661 to 807 s each on 16 vCPUs (AMD EPYC, Intel Xeon).", "LAK ground state, with core levels and field gradients, in VASP (177 atoms): 772 s on 16 vCPUs (AMD EPYC).", "HSE06 ground state, with core levels and field gradients, in VASP (177 atoms): 4,080 s on 16 vCPUs (Intel Xeon)."]}